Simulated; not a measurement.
{"formula": "Sr3Cr2O8", "space_group": "P1", "property": "electronic permittivity and Born charges", "method": {"name": "HSE06 perturbation theory, with the ions held, on the structure from r²SCAN+U (U = 1 eV on Cr), in its magnetic order", "program": "dft", "known_error": "In our tests of HSE06 on 15 magnetic insulators, beside four in which it gave no value or didn't finish, the electronic permittivity was typically 6% from the measured one, and no crystal's mean error was much over 10%, except in two compounds of Eu, whose values were 20 and 51% too high."}, "notes": ["The indices and the reflectance, at normal incidence, hold well below the gap and above the vibrations, and the polarisability is by Clausius and Mossotti's relation. A single permittivity is a mean over directions, and the single index and the reflectance follow from the mean electronic permittivity. The principal indices are listed lowest first, and the birefringence is their spread.", "Tensors have x along a and y in the plane of a and b, and a Born tensor is that of the atom at its site's listed position, with a row for each direction of the field. An element's sites are numbered in the structure's order.", "The structure's stability wasn't tested in HSE06.", "The remaining notes are on the crystal's structure and ground state.", "r²SCAN+U can choose the wrong magnetic order, or give one to a crystal that really has none."], "caution": "Some of these results are doubtful; see the notes after them.", "values": {"electronic_permittivity": 3.68, "refractive_index": 1.92, "principal_refractive_indices": [1.912, 1.913, 1.927], "birefringence": 0.015, "reflectance_below_the_gap": 0.099, "electronic_polarisability_Å3_per_formula_unit": 20.3, "electronic_permittivity_tensor": [[3.66, 0, 0], [0, 3.66, 0], [0, 0, 3.71]], "born_charges_e": [{"site": "Sr1", "mean": 2.56, "tensor": [[2.8, -0.03, 0], [0.03, 2.8, 0.01], [0, -0.04, 2.06]]}, {"site": "Sr2", "mean": 2.91, "tensor": [[2.68, 0.01, 0.07], [-0.01, 2.66, 0.01], [0.15, 0.01, 3.39]]}, {"site": "Sr3", "mean": 2.91, "tensor": [[2.67, 0.03, -0.07], [-0.03, 2.67, 0.01], [-0.16, 0.02, 3.39]]}, {"site": "Cr1", "mean": 3.6, "tensor": [[3.48, -0.34, 0.19], [-0.38, 3.54, 0.02], [0.32, 0.04, 3.78]]}, {"site": "Cr2", "mean": 3.61, "tensor": [[3.35, 0.35, -0.22], [0.38, 3.69, 0.02], [-0.35, 0.06, 3.79]]}, {"site": "O1", "mean": -2.0, "tensor": [[-1.31, 0.23, -0.14], [0.12, -3.09, 0.54], [-0.22, 0.61, -1.6]]}, {"site": "O2", "mean": -1.94, "tensor": [[-2.51, 0.66, 0.64], [0.61, -1.62, -0.25], [0.78, -0.32, -1.7]]}, {"site": "O3", "mean": -1.86, "tensor": [[-1.06, 0.04, 0.14], [0.02, -1.13, 0.01], [0.2, 0.03, -3.39]]}, {"site": "O4", "mean": -1.95, "tensor": [[-2.39, -0.72, -0.61], [-0.69, -1.75, -0.29], [-0.73, -0.38, -1.7]]}, {"site": "O5", "mean": -1.87, "tensor": [[-1.04, -0.06, -0.13], [-0.03, -1.17, -0.02], [-0.18, 0.01, -3.39]]}, {"site": "O6", "mean": -1.99, "tensor": [[-2.62, -0.88, -0.43], [-1.02, -1.84, -0.32], [-0.32, -0.34, -1.51]]}, {"site": "O7", "mean": -1.98, "tensor": [[-2.81, 0.77, 0.48], [0.91, -1.64, -0.28], [0.37, -0.28, -1.51]]}, {"site": "O8", "mean": -2.0, "tensor": [[-1.27, -0.06, 0.07], [0.07, -3.13, 0.55], [0.15, 0.61, -1.61]]}]}, "structure": {"cell": {"a": 5.562, "b": 5.563, "c": 7.449, "alpha": 67.98, "beta": 68.14, "gamma": 59.99}, "sites": [["Sr", "1a", 0, 0, 0], ["Sr", "1a", 0.168, 0.2017, 0.3907], ["Sr", "1a", 0.7625, 0.7949, 0.6095], ["Cr", "1a", 0.3717, 0.4036, 0.7832], ["Cr", "1a", 0.5597, 0.5928, 0.217], ["O", "1a", 0.2244, 0.7652, 0.6968], ["O", "1a", 0.2008, 0.715, 0.3129], ["O", "1a", 0.2476, 0.3165, 0.0303], ["O", "1a", 0.2572, 0.2562, 0.6866], ["O", "1a", 0.5976, 0.6768, 0.9698], ["O", "1a", 0.693, 0.7402, 0.2971], ["O", "1a", 0.7315, 0.2824, 0.7018], ["O", "1a", 0.712, 0.2322, 0.3054]], "relaxed_in": "r²SCAN+U (U = 1 eV on Cr)", "starting_structure": "a calculated one from the Alexandria database"}, "ground_state": {"method": "r²SCAN+U", "program": "dft", "energy_above_hull_meV_per_atom": 0, "magnetic_order": "ferromagnetic"}, "notes_on_the_results": {"notes": ["Where the gap without exact exchange is narrow or closed, as it is here, HSE06's electronic permittivity can be far off.", "The remaining notes are on the crystal's structure and ground state.", "In our tests on oxides of tetravalent or pentavalent Cr, so narrow a gap in r²SCAN with a U was typically a quarter of HSE06's. So it may be several times too narrow, though the only one that we could set against measurement was too wide."]}, "run_times": {"this_property": ["HSE06 single point (13 atoms, 48 k-points, spin-polarised): 5.5 min on 16 vCPUs (Intel Xeon).", "HSE06 DFPT permittivity and Born charges with their ground state (13 atoms, 48 k-points, further k-points of its own for the field's response, spin-polarised): 10 min on 32 vCPUs (Intel Xeon).", "Together these used 7.0 vCPU-hours."]}}